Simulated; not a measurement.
{"formula": "Ti3Rh4Au", "space_group": "P4/mmm", "property": "optical response and colour of a metal", "method": {"name": "r²SCAN", "program": "dft", "known_error": "In our tests on 21 metals, its reflectance near 633 nm missed the measured one by 4 percentage points in the median, but by 19 to 28 in copper, TiN and AuAl₂, and in an earlier test by 38 in VN."}, "notes": ["The spectrum is that of independent particles, without local fields or spin–orbit coupling. The free electrons' damping isn't calculated, but taken as 0.1 eV. The transitions between bands are smeared by 0.1 eV, and their lifetimes, which would smooth peaks and dips, are left out.", "A reflectance is a flat surface's at normal incidence, and the colour is that of its mirror reflection in daylight. They and ε are means over polarisations. The film is free-standing and has that mean ε, and the sunlight is AM1.5G. The sphere is far smaller than the wavelength, and a value for a range is a mean over photon energy. The dip is the lowest clear local minimum from 390 to 750 nm, and its place is only rough.", "The lowest plasmon is taken as the first energy at which ε₁ rises through zero with an ε₂ under 2, or under 5 if that zero is sharp. The strongest peak of energy loss can lie far higher. Over 8 eV ε₁ often grazes zero, so the plasmon can be many eV wide, and another zero could have counted. Its energy hasn't been tested against measurement."], "values": {"unscreened_plasma_energy_of_free_electrons_eV": 3.04, "least_unscreened_plasma_energy_over_polarisations_eV": 2.42, "polarisation_of_plasmon_and_onset": "along c", "lowest_plasmon_eV": 10.14, "interband_onset_eV": null, "reflectance_percent": {"450 nm": 59, "550 nm": 56, "633 nm": 59, "650 nm": 59}, "permittivity_at_633_nm": {"ε1": 7.5, "ε2": 34}, "dip_in_reflectance": {"wavelength_nm": 530, "reflectance_percent": 56}, "interband_ε2": {"0.5 eV": 39, "0.75 eV": 39, "1 eV": 38, "1.25 eV": 34, "1.5 eV": 34, "2 eV": 33, "3 eV": 27, "5 eV": 9.2}, "colour_CIELAB": {"L*": 80, "a*": 3, "b*": -2, "C*": 3}, "sunlight_absorbed_by_an_opaque_piece_percent": 41, "daylight_through_a_10_nm_film_percent": 14, "width_of_hyperbolic_range_eV": 0.0, "absorption_of_a_small_sphere_in_water_um2_per_um3": {"400 to 700 nm": 8.3, "700 to 1350 nm": 3.1}, "mean_interband_ε2_from_800_to_2500_nm": 37}, "structure": {"cell": {"a": 4.226, "c": 6.68}, "sites": [["Ti", "1a", 0, 0, 0], ["Ti", "1b", 0, 0, 0.5], ["Ti", "1c", 0.5, 0.5, 0], ["Rh", "4i", 0, 0.5, 0.2253], ["Au", "1d", 0.5, 0.5, 0.5]], "relaxed_in": "r²SCAN", "starting_structure": "a calculated one from the Alexandria database"}, "ground_state": {"method": "r²SCAN", "program": "dft", "energy_above_hull_meV_per_atom": 59, "magnetic_order": "none"}, "notes_on_the_results": {"notes": ["The free electrons' plasma energy is 3.04 eV (2.4 across c and 4.0 along c). The plasmon is given for light polarised along c, where the crystal conducts best. That polarisation's ε₁ first rises through zero at 0.69 eV, but with an ε₂ of 38 that is too damped to count as a plasmon. The lowest zero that is sharp, or has little loss, is the plasmon at 10.14 eV.", "Up to 8 eV, the mean ε₂ of the transitions between bands has a local peak of 40 at 0.8 eV. For light polarised along c, the ε₂ of the transitions between bands is already over 1 at 0.3 eV, the lowest energy that is looked at, so no onset is given. A clear window, in which it stays under 1 just above the plasmon, is looked for only where the plasmon lies under 5 eV.", "The absorption of a small sphere of it in water has no strong, clear peak between 0.5 and 5 eV, but rises to 49 μm² per μm³ by 5 eV. The sphere's plasmon needs ε₁ near −3.5 and a small ε₂.", "From 0.31 eV to 0.68 eV, ε₁ is negative for one polarisation and positive for another. But to count as hyperbolic it has to be larger in size than ε₂ in both, and no such range is 0.05 eV wide. Within that stretch it comes nearest at 0.41 eV, where ε is 28 + 42i across c and −38 + 57i along c.", "The remaining notes are on the crystal's structure and ground state.", "Another structure of this formula, one built by analogy with a form of LiTi₃Rh₄, in space group R-3m, lies 38 meV per atom below the crystal."]}, "run_times": {"this_property": ["r²SCAN single point with independent-particle optics (8 atoms, 500 k-points, 135 bands, k·p interpolation between the k-points): 3.3 min on 4 vCPUs (Intel Xeon)."]}}